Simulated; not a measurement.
{"formula": "C12H10Cl2HgN4", "space_group": "P-1", "property": "refractive index and optical absorption", "method": {"name": "r²SCAN+rVV10 by independent particles, moved to HSE06's gap, without excitons, local fields, phonons or spin–orbit coupling", "program": "dft", "known_error": "In our tests on 54 crystals with direct gaps over 1.2 eV, it missed the refractive index measured below the gap by 3% on average, while Abbe numbers were about a quarter too high, and absorption near the edge was often only half the measured."}, "notes": ["Local fields would lower the index and the absorption most for light polarised perpendicular to its chains. If p, d or f levels of Hg form a band edge, spin–orbit coupling mixes them, which can brighten a weak or forbidden transition, though not one that parity forbids, and can shrink the spread between polarisations.", "The onsets rest on HSE06's gap, which is too narrow in such halides, and leave out excitons, which lower a real edge and so take back part of that error. In our tests on five, that gap lay from 1.5 eV under the measured edge of absorption to 0.3 above it.", "The remaining notes are on the crystal's structure and ground state.", "The gap in r²SCAN+rVV10 is typically 20 to 30% too narrow, by our tests."], "values": {"refractive_index_at_long_wavelengths": 1.83, "electronic_permittivity": 3.35, "refractive_index_at_589_nm": 1.88, "refractive_index_at_589_nm_by_polarisation": {"at 21° from c": 1.77, "at 48° from b": 1.88, "at 37° from a": 1.98}, "birefringence_at_long_wavelengths": 0.189, "birefringence_at_589_nm": 0.214, "abbe_number": 23, "onset_of_direct_absorption_at_1_per_μm_eV": 4.36, "onset_above_band_gap_eV": 0.11, "onset_of_direct_absorption_at_10_per_μm_eV": 4.52, "direct_absorption_at_589_nm_per_μm": 0, "efficiency_of_an_ideal_solar_cell_0.5_μm_thick_by_direct_absorption_percent": 0.0}, "structure": {"cell": {"a": 7.66, "b": 8.823, "c": 10.919, "alpha": 102.89, "beta": 96.69, "gamma": 110.5}, "sites": [["Hg", "2i", 0.0177, 0.4189, 0.2972], ["C", "2i", 0.1779, 0.0816, 0.27], ["C", "2i", 0.2116, 0.1379, 0.151], ["C", "2i", 0.2117, 0.3396, 0.0485], ["C", "2i", 0.2491, 0.9434, 0.5932], ["C", "2i", 0.265, 0.0504, 0.0502], ["C", "2i", 0.2705, 0.2628, 0.9453], ["C", "2i", 0.2686, 0.1116, 0.6048], ["C", "2i", 0.2957, 0.1148, 0.946], ["C", "2i", 0.4022, 0.9031, 0.6304], ["C", "2i", 0.4009, 0.7936, 0.3124], ["C", "2i", 0.4227, 0.9609, 0.3219], ["C", "2i", 0.4429, 0.2458, 0.6516], ["N", "2i", 0.1173, 0.7885, 0.2511], ["N", "2i", 0.1836, 0.2791, 0.1495], ["N", "2i", 0.2105, 0.6945, 0.2686], ["N", "2i", 0.242, 0.949, 0.2816], ["H", "2i", 0.0255, 0.0334, 0.2696], ["H", "2i", 0.11, 0.8417, 0.5527], ["H", "2i", 0.1437, 0.1371, 0.5761], ["H", "2i", 0.1854, 0.4531, 0.0502], ["H", "2i", 0.25, 0.1893, 0.3554], ["H", "2i", 0.2916, 0.318, 0.8665], ["H", "2i", 0.2826, 0.9342, 0.0517], ["H", "2i", 0.3387, 0.0485, 0.8666], ["H", "2i", 0.3863, 0.774, 0.6211], ["H", "2i", 0.4583, 0.3744, 0.6585], ["Cl", "2i", 0.2138, 0.4522, 0.4965], ["Cl", "2i", 0.2612, 0.6507, 0.8575]], "relaxed_in": "r²SCAN+rVV10", "starting_structure": "a measured one from the Crystallography Open Database"}, "ground_state": {"method": "r²SCAN+rVV10", "program": "dft", "energy_above_hull_meV_per_atom": 284, "magnetic_order": "none"}, "notes_on_the_results": {"notes": ["Every transition is moved up by 0.87 eV, which makes the least direct gap 4.31 eV, as in HSE06. The band gap in HSE06 is 4.25 eV, and without phonons nothing is absorbed between the two.", "The transition across r²SCAN+rVV10's least direct gap, at Γ, is forbidden or nearly so: its Kane energy 2|p|²/m is under 0.01 eV. The first transition at that point whose mean Kane energy is 1 eV or more lies 0.23 eV higher.", "Some polarisation reaches 1 per μm at 4.34 eV, and at 4.61 eV all of them do, a spread of 0.27 eV. The first polarisation lies at 12° from b and the last at 13° from c, 86° apart.", "Up to 11 eV, the mean ε₂, smoothed, has 5 peaks, of which the lowest in energy and the most prominent are 2.2 at 4.7 eV, 3.6 at 5.3 eV, 4.3 at 6.8 eV and 2.4 at 8.7 eV.", "The remaining notes are on the crystal's structure and ground state.", "Its volume ends 5% smaller than in the measured structure from which it began. The calculation leaves out thermal and zero-point expansion."]}, "run_times": {"this_property": ["HSE06 single point with band energies (58 atoms, 12 k-points, bands at 8 k-points): 50 s on 32 vCPUs (AMD EPYC).", "r²SCAN+rVV10 single point with independent-particle optics, 2 runs (58 atoms, 36 k-points): 39 s (1 k-point for the optics, 85 empty bands) and 14 min (151 empty bands) on 16 vCPUs (AMD EPYC).", "Together these used 4.3 vCPU-hours."]}}